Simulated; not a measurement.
{"formula": "SrRuO3", "space_group": "I4/mcm", "property": "electric field gradients and quadrupole couplings", "method": {"name": "r²SCAN", "program": "dft", "known_error": "In our tests on 74 crystals, none a known magnet or with a U, 83 quadrupole couplings lay typically 10% from the measured ones, but small ones can be far off, and in four salts with nearly degenerate d orbitals Fe's Mössbauer splittings were mostly 1.6 to 3 times too large."}, "notes": ["The gradients are for atoms at rest. Vzz is the tensor's principal value of largest size. A coupling is the size of eQVzz/h, for the isotope's tabulated quadrupole moment Q (Stone, IAEA, INDC(NDS)-0833, 2021). A site's number counts its element's sites in the structure's order.", "The gradients are those of the magnetic state, whose order, uneven filling of the orbitals or slight distortion can give a site a gradient or an asymmetry that the structure's symmetry forbids. Where it makes a site's atoms differ, the largest is given. An NQR line leaves out the hyperfine field of that order, which would split it.", "The remaining notes are on the crystal's structure and ground state.", "A real form can lie above another if it is made at high pressure or temperature. DFT can also misrank two forms, as r²SCAN puts rutile above anatase, and hcp Co above bcc.", "Without a U, r²SCAN can turn an insulating oxide or halide with moments into a metal.", "r²SCAN can give a metal moments that are too large, or that the real one lacks, and can choose the wrong order."], "caution": "Some of these results are doubtful; see the notes after them.", "values": {"sites": {"Sr": {"Vzz_1e21_V_per_m2": -4.66, "asymmetry": 0.0, "isotope": "87Sr", "quadrupole_coupling_size_MHz": 34.4, "highest_NQR_line_MHz": 5.73}, "Ru": {"Vzz_1e21_V_per_m2": 1.14, "asymmetry": 0.0, "isotope": "101Ru", "quadrupole_coupling_size_MHz": 12.7, "highest_NQR_line_MHz": 3.81}, "O1": {"Vzz_1e21_V_per_m2": 10.8, "asymmetry": 0.0, "Vzz_axis": "along c (towards a neighbouring Ru)", "isotope": "17O", "quadrupole_coupling_size_MHz": 6.69, "highest_NQR_line_MHz": 2.01}, "O2": {"Vzz_1e21_V_per_m2": 9.9, "asymmetry": 0.15, "Vzz_axis": "at right angles to c (towards a neighbouring Ru)", "isotope": "17O", "quadrupole_coupling_size_MHz": 6.13, "highest_NQR_line_MHz": 1.83}}}, "structure": {"cell": {"a": 5.515, "c": 7.977}, "sites": [["Sr", "4b", 0, 0.5, 0.25], ["Ru", "4c", 0, 0, 0], ["O", "4a", 0, 0, 0.25], ["O", "8h", 0.2054, 0.7054, 0]], "relaxed_in": "r²SCAN", "starting_structure": "a calculated one from the Materials Project"}, "ground_state": {"method": "r²SCAN", "program": "dft", "energy_above_hull_meV_per_atom": 6, "magnetic_order": "ferromagnetic"}, "notes_on_the_results": {"notes": ["By Löwdin's projections, O1's p orbital along the axis of Vzz holds 1.48 electrons, and the two across it 1.73 each on average; O2's p orbital along the axis of Vzz holds 1.49 electrons, and the two across it 1.72 each on average. These counts move charge from anions to cations, so they compare only between sites with like neighbours, and to about 0.03 electron. They can explain a change of tens of percent in a gradient, but no smaller one.", "At Sr and Ru, a coarser mesh of k-points may change the gradient by up to a quarter, or by 0.04 × 10²¹ V/m² where it is small.", "The remaining notes are on the crystal's structure and ground state.", "The crystal lies 6 meV per atom above another structure of this formula, one from the Materials Project in space group Pnma.", "The Ru ions lie on a symmetry axis and, by a rough count from the net moment, may have their d level partly filled, and no run started from a Jahn–Teller distortion that alternates from ion to ion. So r²SCAN could have missed a gap that needs such a distortion, or an order of the orbitals or charges.", "The ground state leaves out spin–orbit coupling, which is strong on Ru, and can change or remove the moments, and with them the order and any gap."]}, "run_times": {"this_property": ["r²SCAN single point with electric field gradients, 2 runs (10 atoms, spin-polarised): 17 s (1,600 k-points) and 29 s (15×15×15 k-mesh) on 16 vCPUs (AMD EPYC).", "r²SCAN single point (10 atoms, 784 k-points, spin-polarised): 17 s on 16 vCPUs (AMD EPYC).", "Together these used 17 vCPU-minutes."]}}